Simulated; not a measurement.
{"film": "amorphous InGaZnO₄", "defect": "an oxygen vacancy", "method": "Plane-wave PAW DFT in VASP 6.6.1, with the potentials In_d, Ga_d_GW, Zn, O and H, at 450 eV, in a periodic amorphous cell of about 72 metal atoms, made self-consistent at the one k-point (¼, ¼, ¼). Each run begins with a rough one in PBEsol, which in a charged cell gives a BRMIX warning, as it starts from neutral atoms. Every run is a single point at a structure that r²SCAN relaxed in our DFT code, in a cell that a learned potential had quenched. A defect's structure is a minimum from a search about one site. It needn't be the lowest there, nor its charge the stable one. The cell has one defect for about 100 O, and a uniform background cancels any charge. Its O are matched to the perfect film's by the least movement, which also names any vacant site, and a distance from the defect is from the nearest of that site and its H. The O K edge is the absorption of X-rays by one O's 1s electron, in the dipole approximation, as the mean of three polarisations. The cell is made self-consistent, without spin, with a whole 1s electron or half of one taken from that O and from the cell, in the meta-GGA r²SCAN or LAK. With that density held, the empty levels are found at four special k-points. A line's energy is its level, plus the cost in total energy of the whole hole in the same functional, plus one constant for each method, which puts crystalline ZnO's highest peak at 537.6 eV, the median of seven published spectra, which span 1.1 eV. Lines are Gaussians, 1 eV wide at half height, and there are no vibrations or excitations of a second electron. Everything is for 528 to 548 eV. The edge is where the cross-section first reaches 0.25 Mb, the mean energy is weighted by it, and a peak is a maximum that stands out by 3% of the highest. An initial-state shift is the depth of r²SCAN's 1s level with no hole, less the mean in the perfect cell. For that, the levels of the half of the atoms that lie furthest from the defect are aligned with the perfect cell's. The O is the hydroxyl's, or at a vacancy the one within 4 Å whose level the vacancy changes most, up or down. It's compared with the O at the same site of the perfect film. A film's spectrum would be the mean over all its O. The initial-state shifts aren't corrected for the charged defect's periodic images or background. In, Ga and Zn count as bonded to O within 2.65, 2.35 and 2.5 Å, and to H within 2.45, 2.2 and 2.25, and H to O within 1.3.", "film's_making": "The film is modelled by 8 cubic, periodic and stoichiometric cells of 168 atoms, with no surface and no hydrogen of their own. A learned potential cooled each from a melt, at 10 K/ps from 1,900 to 700 K, at no pressure. r²SCAN relaxed the cells to zero pressure, though a cube keeps a shear stress of about 1 GPa, and aged them: it put a vacancy (neutral, and +2) or a proton at each O, or a hydride beside each metal atom, relaxed, undid that and relaxed again, and kept any form that was over 0.04 eV lower with no O–O or metal–metal bond. A wider search can still find lower ones. A sputtered or ALD film isn't made so, and its structure may differ.", "known_errors": "At three sites in r²SCAN with a whole hole, a 3×3×3 mesh in place of the four k-points changed the cross-section by 1% on average, and moved the edge and peaks by at most 0.1 eV, though a faint peak can come or go. No larger cell was tried, and no second code has repeated a spectrum.", "lab_check": "Six measured peaks of crystalline β-Ga₂O₃, In₂O₃ and Mg(OH)₂ were compared with our nearest ones. On the scale that we had fixed beforehand, from the highest peaks of ZnO and MgO, r²SCAN's with a whole hole were 1.0 eV off on average, or 30% of the peaks' spacing, which misses our bar of 15%. That matched different peaks of MgO, so after seeing the spectra we set the scale here on ZnO alone. On it the miss is 0.5 eV (15%) with a whole hole in either functional, which is no fresh test. Half a hole does as well on the oxides, but gives no separate first peak in the hydroxide. The heights weren't checked, and we found no measured spectrum of a film like these or of a defect.", "series": "O K edges: oxygen vacancies in amorphous InGaZnO₄", "cell": {"name": "cell 8, site 155", "atoms_with_no_defect": "In24 Ga24 Zn24 O96", "side_Å": 12.92, "film's_density_g/cm³": 5.84}, "charge": "+2", "metals_about_the_vacant_site_in_the_perfect_film": "In3Zn", "atoms_within_4_Å_of_the_defect_or_described_below,_by_their_numbers_in_this_cell,_xyz_in_Å": "the vacant site: 0.00 0.00 0.00; In 23: 1.66 -1.44 0.02; O 160: -0.36 -2.32 -0.08; In 8: -2.09 -1.08 0.02; O 112: 1.09 -0.43 2.15; Zn 65: -0.70 0.52 2.29; In 21: -0.78 1.00 -2.17; O 115: -2.39 0.93 -0.83; O 118: -1.31 -1.10 -2.12; O 150: -0.01 2.63 -1.06; O 96: -1.22 2.23 1.62; Zn 67: 0.46 2.89 0.89; O 106: 2.91 -0.13 -0.97; O 108: -2.37 -0.54 2.01; O 89: 2.21 2.05 1.45; Ga 31: -0.17 -2.59 -2.23; O 155: 1.04 0.54 -3.24; O 102: 1.68 -2.60 -1.90; Zn 69: -2.44 2.76 0.06; Zn 68: 3.37 1.62 -0.07; Ga 41: 2.36 0.85 2.82; Ga 30: 2.83 0.66 -2.68; O 154: 2.89 -2.49 1.17", "O": "atom 160", "is": "the most changed O within 4 Å", "neighbours_(and_how_many_O_each_metal_has)": "In at 2.13 Å (5 O), Ga at 2.17 Å (5 O), In at 2.21 Å (5 O), In at 2.25 Å (6 O)", "from_the_defect_Å": 2.35, "in_the_perfect_film": "Ga at 1.95 Å (5 O), In at 2.04 Å (6 O), In at 2.13 Å (6 O)", "moved_from_there_Å": 0.58, "initial-state_shift_in_r²SCAN_eV": 0.76, "of_which_the_change_from_the_perfect_film_eV": 0.94, "absorption_in_the_perfect_film": {"cross-section_in_Mb_at_every_0.5_eV_from_528_eV": {"r²SCAN, whole hole": "0.00 0.00 0.00 0.00 0.00 0.02 0.06 0.17 0.35 0.59 0.81 0.90 0.92 0.82 0.63 0.52 0.52 0.54 0.59 0.79 0.98 0.98 0.88 0.77 0.62 0.47 0.39 0.39 0.39 0.36 0.36 0.38 0.34 0.30 0.31 0.34 0.34 0.37 0.40 0.43 0.47", "r²SCAN, half a hole": "0.00 0.00 0.00 0.00 0.01 0.04 0.11 0.21 0.36 0.58 0.80 0.93 0.98 0.89 0.69 0.60 0.58 0.55 0.65 0.90 1.08 1.09 1.06 0.99 0.83 0.64 0.57 0.55 0.50 0.48 0.49 0.45 0.38 0.36 0.38 0.37 0.39 0.42 0.43 0.47 0.49", "LAK, whole hole": "0.00 0.00 0.00 0.00 0.00 0.02 0.07 0.18 0.35 0.58 0.81 0.89 0.90 0.79 0.60 0.51 0.51 0.51 0.55 0.74 0.93 0.94 0.84 0.75 0.61 0.46 0.38 0.38 0.39 0.36 0.36 0.37 0.34 0.30 0.32 0.34 0.35 0.37 0.40 0.43 0.46"}, "peaks_in_eV_(and_Mb)": {"r²SCAN, whole hole": "533.9 (0.92), 538.2 (1.01)", "r²SCAN, half a hole": "534.0 (0.98), 538.2 (1.10)", "LAK, whole hole": "533.8 (0.91), 538.2 (0.96)"}, "edge_eV": {"r²SCAN, whole hole": 531.75, "r²SCAN, half a hole": 531.65, "LAK, whole hole": 531.72}, "mean_energy_eV": {"r²SCAN, whole hole": 538.64, "r²SCAN, half a hole": 538.81, "LAK, whole hole": 538.66}}, "absorption_with_the_defect": {"cross-section_in_Mb_at_every_0.5_eV_from_528_eV": {"r²SCAN, whole hole": "0.00 0.00 0.00 0.00 0.02 0.10 0.17 0.35 0.81 1.04 0.89 0.78 0.75 0.73 0.63 0.55 0.46 0.43 0.49 0.55 0.62 0.72 0.77 0.69 0.59 0.56 0.57 0.58 0.53 0.43 0.37 0.37 0.37 0.35 0.33 0.32 0.29 0.24 0.26 0.29 0.31", "r²SCAN, half a hole": "0.00 0.00 0.00 0.01 0.06 0.15 0.25 0.48 0.81 1.01 1.03 0.97 0.93 0.85 0.76 0.63 0.53 0.54 0.57 0.63 0.76 0.87 0.87 0.77 0.73 0.73 0.74 0.73 0.64 0.53 0.48 0.45 0.42 0.40 0.38 0.35 0.29 0.29 0.32 0.33 0.34", "LAK, whole hole": "0.00 0.00 0.00 0.00 0.04 0.14 0.18 0.40 0.86 0.97 0.80 0.73 0.73 0.72 0.61 0.53 0.45 0.43 0.47 0.51 0.58 0.69 0.74 0.67 0.57 0.54 0.56 0.57 0.52 0.43 0.37 0.36 0.34 0.33 0.32 0.32 0.29 0.25 0.26 0.29 0.31"}, "peaks_in_eV_(and_Mb)": {"r²SCAN, whole hole": "532.4 (1.05), 538.9 (0.77)", "r²SCAN, half a hole": "532.8 (1.04), 538.7 (0.88)", "LAK, whole hole": "532.3 (0.99), 538.9 (0.74)"}, "edge_eV": {"r²SCAN, whole hole": 531.32, "r²SCAN, half a hole": 531.0, "LAK, whole hole": 531.26}, "mean_energy_eV": {"r²SCAN, whole hole": 538.13, "r²SCAN, half a hole": 538.17, "LAK, whole hole": 538.12}}, "change_from_the_perfect_film_eV": {"edge": {"r²SCAN, whole hole": -0.43, "r²SCAN, half a hole": -0.65, "LAK, whole hole": -0.47}, "mean energy": {"r²SCAN, whole hole": -0.51, "r²SCAN, half a hole": -0.64, "LAK, whole hole": -0.54}}, "run_times": ["r²SCAN ground state, with core levels and field gradients, in VASP, 2 runs (167 to 168 atoms): 492 to 815 s each on 16 vCPUs (AMD EPYC, Intel Xeon).", "r²SCAN single point with a core hole, and its absorption at that density, in VASP, 2 runs (167 to 168 atoms): 1,368 to 2,329 s each on 16 vCPUs (AMD EPYC).", "r²SCAN single point with half a core hole, and its absorption at that density, in VASP, 2 runs (167 to 168 atoms): 1,783 to 3,179 s each on 16 vCPUs (AMD EPYC).", "LAK single point with a core hole, and its absorption at that density, in VASP, 2 runs (167 to 168 atoms): 1,975 to 2,852 s each on 16 vCPUs (AMD EPYC, Intel Xeon).", "LAK ground state, with core levels and field gradients, in VASP, 2 runs (167 to 168 atoms): 511 to 1,145 s each on 16 vCPUs (AMD EPYC, Intel Xeon)."]}